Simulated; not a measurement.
{"formula": "BaZnSiO4", "space_group": "P6_3", "property": "surface energy and band edges", "of": {"face": "(1 0 -1 2)", "terminations": ["ZnO (out of Ba2ZnO5), with O at 0.50 Å, 2 O (out of SiO2) at 0.73 Å, Si (out of SiO) at 0.89 Å, half a plane of Ba2O2 at 1.13 Å, 2 Zn at 1.31 Å, O at 1.62 Å and Si2O2 at 2.11 Å beneath it as cut", "O, with O at 0.51 Å, half a plane of Ba2O2 at 0.81 Å, O (out of SiO) at 1.08 Å, Si (out of SiO2) at 1.16 Å, Zn at 1.85 Å, Ba2O4 (out of Ba2ZnO5) at 2.10 Å and Si2O2 at 2.41 Å beneath it as cut"]}, "method": {"name": "r²SCAN on a slab", "program": "dft"}, "notes": ["The cut isn't flat, but goes round some atoms.", "The cut breaks 12.8 Ba–O (2.73 to 3.01 Å) and 6.1 Zn–O (1.94 to 1.96 Å) bonds per nm², for the two new faces together.", "The slab's two sides differ, so its energy and stress are their means, and any pair of numbers is in the order of the terminations.", "The slab is bare and stoichiometric. A learned potential (PET-OMat) chose its cut.", "The remaining notes are on the crystal's structure and ground state.", "The gap in r²SCAN is typically 20 to 30% too narrow, by our tests."], "caution": "Some of these results are doubtful; see the notes after them.", "values": {"mean_surface_energy_J_per_m2": null, "ionisation_energy_eV": null, "electron_affinity_eV": null}, "structure": {"cell": {"a": 9.097, "c": 8.727}, "sites": [["Ba", "2a", 0, 0, 0], ["Ba", "2b", "1/3", "2/3", 0.0291], ["Ba", "2b", "1/3", "2/3", 0.5301], ["Zn", "6c", 0.0107, 0.3299, 0.2171], ["Si", "6c", 0.0119, 0.3399, 0.8185], ["O", "6c", 0.0657, 0.3486, 0.9979], ["O", "6c", 0.0882, 0.2344, 0.7297], ["O", "6c", 0.0957, 0.5349, 0.757], ["O", "6c", 0.1945, 0.7616, 0.3009]], "relaxed_in": "r²SCAN", "starting_structure": "a calculated one from the Materials Project", "slab": {"atoms": 210, "thickness_A": 19.1, "surface_cell": {"a": 9.1, "b": 18.01, "gamma": 90.0}}}, "ground_state": {"method": "r²SCAN", "program": "dft", "energy_above_hull_meV_per_atom": 10, "magnetic_order": "none"}, "notes_on_the_results": {"notes": ["Those differ slightly, which adds to the error of any difference between the runs, and can by itself fail a check.", "As cut, the slab has an electric field inside, from a polar cut or from charge that passes between its sides, and it wasn't relaxed. Another termination of this face needn't have one. Such a field tilts a slab's levels, and makes its energy depend on its thickness. So its figures are unreliable, and none is given as a value."], "on_the_method": {"known_error": "None applies, since it gives no value."}}, "run_times": {"this_property": ["The learned potential PET-OMat, first guess at the structure, which DFT may not use (42 atoms): 9 s on 4 vCPUs (AMD EPYC).", "The learned potential PET-OMat, screening and relaxations of candidate slabs, 6 runs: from 1.9 min (at most 128 atoms, 1 face) to 12 min (at most 200 atoms, 5 faces) on 16 vCPUs, summing to 36 min.", "r²SCAN relaxation in a fixed cell, 4 runs (4 k-points, cell with vacuum): from 76 s (84 atoms, 7 steps) to 6.2 min (210 atoms, 7 steps) on 16 vCPUs (Intel Xeon), summing to 11 min.", "r²SCAN single point, 5 runs: from 37 s (42 atoms, 3×3×3 k-mesh) to 2.5 min (84 atoms, 9 k-points, cell with vacuum) on 4 vCPUs (Intel Xeon), summing to 6.8 min.", "r²SCAN single point, 17 runs: from 28 s (126 atoms, 2 k-points, cell with vacuum) to 36 min (210 atoms, 18 k-points, cell with vacuum) on 16 vCPUs (Intel Xeon), summing to 1.9 h.", "r²SCAN single point (42 atoms, 288 k-points): 4 s on one H100 GPU.", "r²SCAN single point with band energies, 2 runs (bands at 14 k-points, cell with vacuum): 2.7 min (126 atoms, 9 k-points) and 8.3 min (210 atoms, 6 k-points) on 16 vCPUs (Intel Xeon).", "r²SCAN single point with band energies, 2 runs (42 atoms, bands at 1 k-point): 25 s (12 k-points) and 43 s (3×3×3 k-mesh) on 4 vCPUs (Intel Xeon).", "r²SCAN single point, 2 runs (126 atoms, cell with vacuum): 4.2 min (9 k-points) and 9.4 min (36 k-points) on 16 vCPUs (Intel Xeon).", "HSE06 single point with band energies (42 atoms, 12 k-points, bands at 2 k-points): 46 s on 16 vCPUs (Intel Xeon).", "HSE06 single point (126 atoms, 2 k-points, cell with vacuum): 2.4 min on 16 vCPUs (Intel Xeon).", "Together these used 50 vCPU-hours and 4 s of an H100.", "These runs were for 8 cuts of its faces together."]}}